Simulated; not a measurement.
{"series": "I on C's site in diamond, at each charge, as a scatterer of heat", "what_changes": "the charge", "about": "These values are gathered from the members' own records, and the series may have further members that aren't given here. A pair of members is compared in the methods that have both. The methods disagree on it if two put it in opposite orders, each by more than any stated margin, and it's otherwise too close to tell if one is within that margin. Signs are counted likewise. A percentage is null where the mean size is within the margin. Agreement between methods doesn't show that they're right.", "quantities": [{"quantity": "the thermal resistivity that 1e20 defects per cm³ add at 300 K, in m K/kW", "methods_and_checks": ["Each value is from VASP's force constants in that method, our T-matrix for one defect, and phono3py's Boltzmann equation, with our own sum over the three lowest branches. HSE06 and PBEsol take part of their force constants from r²SCAN, so the three aren't independent. Scattering by free carriers is left out, and for dopants that give them the measured added resistivity is typically four times r²SCAN's. For other impurities r²SCAN's is typically off by a factor of 1.6, either way. Both missed our pass mark of 1.5. Defects nearly always lower the conductivity, so the tally of signs says little here."], "members": [{"member": "a charge of +2", "note": "It's rough in HSE06 and PBEsol, for a reason that its own record gives.", "r²SCAN": 2.69, "HSE06": 2.51, "PBEsol": 2.6}, {"member": "a charge of +1", "note": "It's rough in HSE06 and PBEsol, for a reason that its own record gives.", "r²SCAN": 2.5, "HSE06": 2.37, "PBEsol": 2.38}], "agreement": {"all methods": {"on_each_member's_sign": {"agree": 2, "disagree": 0}, "on_each_pair's_order": {"agree": 1, "disagree": 0}}, "HSE06 against r²SCAN": {"on_each_member's_sign": {"agree": 2, "disagree": 0}, "on_each_pair's_order": {"agree": 1, "disagree": 0}, "mean_difference": -0.155, "mean_absolute_difference_as_percent_of_the_mean_size": 6.0, "mean_absolute_difference_in_changes_between_members_as_percent_of_their_mean_size": 26.3}, "PBEsol against r²SCAN": {"on_each_member's_sign": {"agree": 2, "disagree": 0}, "on_each_pair's_order": {"agree": 1, "disagree": 0}, "mean_difference": -0.105, "mean_absolute_difference_as_percent_of_the_mean_size": 4.0, "mean_absolute_difference_in_changes_between_members_as_percent_of_their_mean_size": 15.8}}}, {"quantity": "the fall in the conductivity, as a mean over directions, at 300 K with 1e20 defects per cm³, in per cent", "methods_and_checks": ["Each value is from VASP's force constants in that method, our T-matrix for one defect, and phono3py's Boltzmann equation, with our own sum over the three lowest branches. HSE06 and PBEsol take part of their force constants from r²SCAN, so the three aren't independent. Scattering by free carriers is left out, and for dopants that give them the measured added resistivity is typically four times r²SCAN's. For other impurities r²SCAN's is typically off by a factor of 1.6, either way. Both missed our pass mark of 1.5. Defects nearly always lower the conductivity, so the tally of signs says little here."], "members": [{"member": "a charge of +2", "note": "It's rough in HSE06 and PBEsol, for a reason that its own record gives.", "r²SCAN": 85.8, "HSE06": 86.3, "PBEsol": 85.2}, {"member": "a charge of +1", "note": "It's rough in HSE06 and PBEsol, for a reason that its own record gives.", "r²SCAN": 84.9, "HSE06": 85.6, "PBEsol": 84.1}], "agreement": {"margin": 1.0, "all methods": {"on_each_member's_sign": {"agree": 2, "disagree": 0}, "on_each_pair's_order": {"agree": 0, "disagree": 0, "too_close_to_tell": 1}}, "HSE06 against r²SCAN": {"on_each_member's_sign": {"agree": 2, "disagree": 0}, "on_each_pair's_order": {"agree": 0, "disagree": 0, "too_close_to_tell": 1}, "mean_difference": 0.6, "mean_absolute_difference_as_percent_of_the_mean_size": 0.7, "mean_absolute_difference_in_changes_between_members_as_percent_of_their_mean_size": null}, "PBEsol against r²SCAN": {"on_each_member's_sign": {"agree": 2, "disagree": 0}, "on_each_pair's_order": {"agree": 0, "disagree": 0, "too_close_to_tell": 1}, "mean_difference": -0.7, "mean_absolute_difference_as_percent_of_the_mean_size": 0.8, "mean_absolute_difference_in_changes_between_members_as_percent_of_their_mean_size": null}}}, {"quantity": "the guest's mean stiffness against being moved alone, as a change in per cent from that of the atom that it replaces", "methods_and_checks": ["Each value is from VASP's force constants in that method, our T-matrix for one defect, and phono3py's Boltzmann equation, with our own sum over the three lowest branches. HSE06 and PBEsol take part of their force constants from r²SCAN, so the three aren't independent. Scattering by free carriers is left out, and for dopants that give them the measured added resistivity is typically four times r²SCAN's. For other impurities r²SCAN's is typically off by a factor of 1.6, either way. Both missed our pass mark of 1.5."], "members": [{"member": "a charge of +2", "note": "It's rough in HSE06 and PBEsol, for a reason that its own record gives.", "r²SCAN": 5.0, "HSE06": 4.0, "PBEsol": -1.0}, {"member": "a charge of +1", "note": "It's rough in HSE06 and PBEsol, for a reason that its own record gives.", "r²SCAN": 8.0, "HSE06": 6.0, "PBEsol": 1.0}], "agreement": {"margin": 2.0, "all methods": {"on_each_member's_sign": {"agree": 0, "disagree": 0, "too_close_to_tell": 2}, "on_each_pair's_order": {"agree": 0, "disagree": 0, "too_close_to_tell": 1}}, "HSE06 against r²SCAN": {"on_each_member's_sign": {"agree": 2, "disagree": 0}, "on_each_pair's_order": {"agree": 0, "disagree": 0, "too_close_to_tell": 1}, "mean_difference": -1.5, "mean_absolute_difference_as_percent_of_the_mean_size": 23.1, "mean_absolute_difference_in_changes_between_members_as_percent_of_their_mean_size": 33.3}, "PBEsol against r²SCAN": {"on_each_member's_sign": {"agree": 0, "disagree": 0, "too_close_to_tell": 2}, "on_each_pair's_order": {"agree": 0, "disagree": 0, "too_close_to_tell": 1}, "mean_difference": -6.5, "mean_absolute_difference_as_percent_of_the_mean_size": 100.0, "mean_absolute_difference_in_changes_between_members_as_percent_of_their_mean_size": 33.3}}}]}